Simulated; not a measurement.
{"step": "MoO* → Mo* + O*", "face": "Mo₅Si₃(110)", "about": "Part of a network of reactions for the thermal atomic layer deposition of Mo5Si3 on itself. The slab was cut from the crystal at rev-vdW-DF2's lattice (a = 9.661, c = 4.905 Å), and is 6.8 Å thick, with its lowest 39% of atoms held and Si outermost. In rev-vdW-DF2 it had the lowest surface energy of 18 endings of 3 low-index faces that aren't polar, each in its smallest cell, at chemical potentials midway between those of the film's equilibria with its two neighbouring solids. In rev-vdW-DF2's tests of this slab with Cl, CO and an adatom, a finer k-mesh than the energies' moved an energy of adsorption by up to 0.01 eV (0.7%), a wider cell (where the site was the same) by 0.010 eV (0.5%), and more held layers by 0.11 eV (5.8%), where the percentages are of those energies' mean size.", "method": "Plane-wave PAW DFT in our DFT code. rev-vdW-DF2 made the structures and vibrations, from starts that learned potentials proposed, and r²SCAN+rVV10, optB88-vdW and RPBE are single points on those structures. optB88-vdW is close kin to rev-vdW-DF2, so their agreement shows little, and RPBE has no dispersion, so it binds large fragments too weakly. A star marks what is adsorbed. Each fragment is alone in its cell on a clean face, where a film that grows is crowded and rough. Energies are electronic, with no zero-point energy unless they say so. The slab is Mo30Si24, with its lowest 21 atoms held, in a cell of 1.01 nm² by 22.5 Å, with a dipole correction. Its k-mesh is 2×2 shifted for structures and 3×3 for energies, which are extrapolated from a Gaussian smearing of 0.2 eV. Each energy had a search for lower electronic states. rev-vdW-DF2's also tested for a magnet, and the other methods have spin only where it found one. Wavenumbers are with the slab held still, so by the reduced mass the stretch of a bond to one of its atoms is too low, by up to about half where that atom is much the lighter. Reactants and products are each at their lowest found, and apart, from runs that aren't among those timed here. Atoms count as bonded within 1.22 times the sum of their covalent radii plus 0.1 Å, and hollows of different stacking aren't told apart.", "search": "The learned potential PET-MAD began 18 scans and 40 guesses with the bonds half made, and refined the lowest, which it also tried at 24 other places. Another learned potential climbed from 32 copies of the lowest tops. DFT tried 2 of the lowest paths, and a lower one may exist. Moves between sites and conformers are taken to be faster than the step. One calculator jumped between all these structures, which is the likely cause of any warning on its trajectory's energy.", "known_errors": ["Against 15 barriers of small molecules on Ru, Rh, Ir and NiAl, derived from measurements (three are those of functionals that match molecular beams, one of them RPBE), the mean absolute error was 0.41 eV (46% of the mean size) in rev-vdW-DF2, 0.50 (55%) in r²SCAN+rVV10, 0.35 (39%) in optB88-vdW and 0.16 (18%) in RPBE. On average rev-vdW-DF2 put the 7 from the gas 0.56 eV (77%) too low, the 5 splittings on the surface 0.29 eV (31%) too low and the 3 recombinations 0.28 eV (22%) too high. In rev-vdW-DF2, 29 differences between them of over 0.2 eV (0.87 on average) were 58% off, and 86% had the right sign. So rev-vdW-DF2 missed our pass mark (0.2 eV and 25%, with differences under 50% off and 85% right in sign). RPBE met it. Trends between faces are barely tested. No measured case had a halogen, a precursor or a large ligand, or was on Mo or a silicide.", "In all 26 whole reactions that were checked against tabulated enthalpies (of metal halides, carbonyls and RuO₄), all four methods put the way from the gaseous precursor to the film too far uphill, by a mean 1.6 to 1.9 eV a molecule (47% to 57% of the mean size). Their spread doesn't show this error, and how it's shared among the steps is unknown.", "A random 162 steps were searched again on PET-MAD alone, about three times as hard and from another seed. In rev-vdW-DF2 its top was over 0.1 eV lower (about 14% of a typical barrier) in 24, and that much higher in 11. Only 10 of the lower ones were converged saddles that lead to the products, and those were at most 0.5 eV lower.", "As a test of the program alone, VASP made r²SCAN+rVV10 single points on the same structures for 1099 steps of smaller fragments without spin. Its barriers differed from our DFT code's by a mean 0.004 eV (0.6% of their mean size), and by at most 0.03."], "outcome": "The top is a saddle that was converged on DFT's forces, with a negative curvature along its mode. DFT relaxations from its two sides gave the structures before and after it. Those could stop at 0.05 eV/Å, so either may be a shelf and no true minimum.", "top_above_the_reactants_eV": {"rev-vdW-DF2": 0.72, "r²SCAN+rVV10": 0.72, "optB88-vdW": 0.73, "RPBE": 0.96, "range": "0.24 eV, 31% of their mean size (0.01 eV without RPBE)"}, "reaction_energy_eV": {"rev-vdW-DF2": 0.2, "r²SCAN+rVV10": 0.09, "optB88-vdW": 0.2, "RPBE": 0.49, "range": "0.40 eV, 163% of their mean size (0.11 eV without RPBE)", "signs": "agree"}, "rates": {"about": "By transition-state theory, at kT/h over the highest in free energy of the top and the two sides, with no tunnelling, diffusion or count of equivalent paths. Where two fragments meet, a constant is per site, and is to be multiplied by both coverages. The adsorbate's atoms vibrate harmonically on a rigid slab, with imaginary modes and those under 50 cm⁻¹ raised to that, which understates the entropy of what is loosely bound.", "°C": [200, 300, 400], "forward": {"rev-vdW-DF2_zero_point_change_to_the_top_eV": -0.02, "rev-vdW-DF2_prefactor_over_the_top_at_300_°C_per_s": "1.7e+12", "log10_rate_constant_per_s": {"rev-vdW-DF2": [4.7, 6.0, 6.9], "r²SCAN+rVV10": [4.8, 6.1, 7.0], "optB88-vdW": [4.7, 6.0, 6.9], "RPBE": [2.2, 3.9, 5.2], "range": [2.6, 2.2, 1.8], "range_without_RPBE": [0.1, 0.1, 0.1]}}, "backward": {"rev-vdW-DF2_zero_point_change_to_the_top_eV": -0.02, "rev-vdW-DF2_prefactor_over_the_top_at_300_°C_per_s": "8.9e+12", "log10_rate_constant_per_s": {"rev-vdW-DF2": [7.6, 8.5, 9.2], "r²SCAN+rVV10": [6.5, 7.7, 8.5], "optB88-vdW": [7.6, 8.6, 9.2], "RPBE": [8.1, 9.0, 9.6], "range": [1.6, 1.3, 1.1], "range_without_RPBE": [1.1, 0.9, 0.7]}}}, "in_rev-vdW-DF2": {"apart": {"MoO*": "Mo to 3 Mo and 3 Si", "Mo*": "Mo to 3 Mo and 3 Si", "O*": "O to 2 Mo and 1 Si"}, "along_the_path": {"before": {"eV_against_the_top_on_the_structures_mesh": -0.58, "parting_Mo1–O2_Å": 2.07, "bonded": "Mo to 3 Mo and 3 Si; O to 2 Mo"}, "top": {"eV_against_the_top_on_the_structures_mesh": 0.0, "parting_Mo1–O2_Å": 3.71, "bonded": "Mo to 3 Mo and 3 Si; O to 2 Mo"}, "after": {"eV_against_the_top_on_the_structures_mesh": -0.46, "parting_Mo1–O2_Å": 4.27, "bonded": "Mo to 3 Mo and 3 Si; O to 2 Mo and 1 Si"}}, "at_the_top": {"bonds_to_the_slab_Å": {"Mo1–Si(s)": [2.38, 2.39, 2.52], "Mo1–Mo(s)": [2.6, 2.92, 3.22], "O2–Mo(s)": [1.95, 1.97]}, "bader_charge_e": -0.94, "bader_charges_e": {"Mo1": 0.06, "O2": -1.0}, "work_function_eV": {"clean": 4.92, "with_it": 4.59}, "d_band_centre_of_the_bonded_atoms_when_clean_eV": -0.34, "largest_move_of_a_slab_atom_Å": 0.27, "wavenumbers_cm-1": "25 88 188 201 387 556", "structure_Å": "Mo1 0.00 0.00 0.69; O2 -3.51 1.15 0.38; Mo(s) 0.40 0.95 -2.04; Si(s) -1.36 -0.90 -1.05; Mo(s) -2.16 1.77 -0.90; Mo(s) 1.38 -1.51 -0.91; Si(s) 2.11 0.94 0.07; Si(s) 0.18 2.45 0.14; Mo(s) -4.04 -0.20 -0.92"}}, "doubts": ["Some of these results are doubtful; see the notes after them."], "notes_on_the_results": {"doubts": ["On a rigid slab the saddle has no imaginary mode, so its lowest one is left out of the rates."]}, "run_times": ["a search for a fragment's poses with the learned potential PET-MAD (56 atoms): 151 s on 16 vCPUs (Intel Xeon).", "a search for a step's saddles with the learned potential PET-MAD (56 atoms): 358 s on 16 vCPUs (AMD EPYC).", "rev-vdW-DF2 search for a saddle and its ends in our DFT code, with the learned potential PET-MAD choosing the steps, 2 runs (56 atoms): 459 to 562 s each on 16 vCPUs (AMD EPYC, Intel Xeon).", "rev-vdW-DF2 relaxation of a slab in our DFT code (54 atoms): 20 s on 16 vCPUs (AMD EPYC).", "rev-vdW-DF2 single point on a slab in our DFT code, with a search for lower electronic states, 3 runs (54 to 56 atoms): 14 to 140 s each on 16 vCPUs (AMD EPYC, Intel Xeon).", "r²SCAN+rVV10 single point on a slab in our DFT code, with a search for lower electronic states, 2 runs (54 to 56 atoms): 88 to 105 s each on 16 vCPUs (AMD EPYC, Intel Xeon).", "optB88-vdW single point on a slab in our DFT code, with a search for lower electronic states, 2 runs (54 to 56 atoms): 19 to 32 s each on 16 vCPUs (AMD EPYC).", "RPBE single point on a slab in our DFT code, with a search for lower electronic states, 2 runs (54 to 56 atoms): 16 to 21 s each on 16 vCPUs (AMD EPYC).", "searches for saddles and their ends with a learned potential, and not DFT (56 atoms): 17 s on one shared H100.", "rev-vdW-DF2 force constants of an adsorbate by finite differences in our DFT code (56 atoms): 209 s on 16 vCPUs (Intel Xeon)."]}